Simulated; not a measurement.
{"formula": "Mg3Ir8B6", "space_group": "Fmmm", "property": "optical response and colour of a metal", "method": {"name": "r²SCAN", "program": "dft", "known_error": "In our tests on 21 metals, its reflectance near 633 nm missed the measured one by 4 percentage points in the median, but by 19 to 28 in copper, TiN and AuAl₂, and in an earlier test by 38 in VN."}, "notes": ["The spectrum is that of independent particles, without local fields or spin–orbit coupling. The free electrons' damping isn't calculated, but taken as 0.1 eV. The transitions between bands are smeared by 0.1 eV, and their lifetimes, which would smooth peaks and dips, are left out.", "A reflectance is a flat surface's at normal incidence, and the colour is that of its mirror reflection in daylight. They and ε are means over polarisations. The film is free-standing and has that mean ε, and the sunlight is AM1.5G. The sphere is far smaller than the wavelength, and a value for a range is a mean over photon energy.", "The lowest plasmon is taken as the first energy at which ε₁ rises through zero with an ε₂ under 2, or under 5 if that zero is sharp. The strongest peak of energy loss can lie far higher. Over 8 eV ε₁ often grazes zero, so the plasmon can be many eV wide, and another zero could have counted. Its energy hasn't been tested against measurement."], "values": {"unscreened_plasma_energy_of_free_electrons_eV": 3.24, "least_unscreened_plasma_energy_over_polarisations_eV": 2.88, "polarisation_of_plasmon_and_onset": "along a", "lowest_plasmon_eV": 23.7, "interband_onset_eV": null, "reflectance_percent": {"450 nm": 45, "550 nm": 46, "633 nm": 50, "650 nm": 51}, "permittivity_at_633_nm": {"ε1": 3.2, "ε2": 19}, "interband_ε2": {"0.5 eV": 35, "0.75 eV": 37, "1 eV": 26, "1.25 eV": 20, "1.5 eV": 20, "2 eV": 18, "3 eV": 13, "5 eV": 8.7}, "colour_CIELAB": {"L*": 74, "a*": 3, "b*": 2, "C*": 3}, "sunlight_absorbed_by_an_opaque_piece_percent": 49, "daylight_through_a_10_nm_film_percent": 27, "width_of_hyperbolic_range_eV": 0.0, "absorption_of_a_small_sphere_in_water_um2_per_um3": {"400 to 700 nm": 14, "700 to 1350 nm": 5.4}, "mean_interband_ε2_from_800_to_2500_nm": 27}, "structure": {"cell": {"a": 5.469, "b": 9.452, "c": 17.009}, "sites": [["Mg", "4a", 0, 0, 0], ["Mg", "8i", 0, 0, 0.1724], ["Ir", "8f", 0.25, 0.25, 0.25], ["Ir", "8i", 0, 0, 0.4163], ["Ir", "16j", 0.25, 0.25, 0.0862], ["B", "8h", 0, 0.3255, 0], ["B", "16m", 0, 0.1457, 0.3238]], "relaxed_in": "r²SCAN", "starting_structure": "a guess, made by putting other elements into a known structure and scaling its cell"}, "ground_state": {"method": "r²SCAN", "program": "dft", "energy_above_hull_meV_per_atom": 7, "magnetic_order": "none"}, "notes_on_the_results": {"notes": ["The free electrons' plasma energy is 3.24 eV (3.5 along a, 2.9 along b and 3.3 along c). The plasmon is given for light polarised along a, where the crystal conducts best. That polarisation's ε₁ first rises through zero at 0.53 eV, but with an ε₂ of 39 that is too damped to count as a plasmon. The lowest zero that is sharp, or has little loss, is the plasmon at 23.70 eV.", "Up to 8 eV, the mean ε₂ of the transitions between bands has a local peak of 39 at 0.6 eV. For light polarised along a, the ε₂ of the transitions between bands is already over 1 at 0.3 eV, the lowest energy that is looked at, so no onset is given. A clear window, in which it stays under 1 just above the plasmon, is looked for only where the plasmon lies under 5 eV.", "At 633 nm, by axis, ε is 4.6 + 17i along a, 6.1 + 18i along b and −0.96 + 22i along c. Depending on the polarisation, it reflects 47% along a, 48% along b and 56% along c, a contrast of 9 points.", "The absorption of a small sphere of it in water has no strong, clear peak between 0.5 and 5 eV, but rises to 41 μm² per μm³ by 5 eV. The sphere's plasmon needs ε₁ near −3.5 and a small ε₂.", "From 6.25 eV to 8 eV, the highest that is looked at, ε₁ is negative for one polarisation and positive for another, and that is the widest of several such stretches. But to count as hyperbolic it has to be larger in size than ε₂ in both, and no such range is 0.05 eV wide. Within that stretch it comes nearest at 7.50 eV, where ε is −1.3 + 6.2i along a, 1.5 + 7.3i along b and 0.00 + 6.5i along c."]}, "run_times": {"this_property": ["r²SCAN single point with independent-particle optics (17 atoms, 288 k-points, 144-point k-mesh for the optics, 203 bands, k·p interpolation between the k-points): 70 s on 16 vCPUs (Intel Xeon)."]}}